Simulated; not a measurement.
{"formula": "HgSnCl2", "space_group": "R-3m", "property": "orbital make-up of the electronic states", "method": {"name": "r²SCAN+rVV10, with Löwdin's projections of the states", "program": "our DFT code", "known_error": "In our tests on 61 crystals, our DFT code and VASP agreed within 0.05 eV on a centre and 1 point on a share nine times in ten, but another choice of orbitals often changes a share by 10 to 60% of itself, and typically moves a centre by 0.1 eV, or by 0.3 for an early metal's d and 0.7 for a metal's p."}, "notes": ["Our DFT code projects the states on free atoms' orbitals, made orthogonal by Löwdin's method, and our own script averages over energy, so counts and shares are approximate.", "A shell's centre is the mean energy of the middle 80% of its filled states, over all its element's atoms, and its marks are the means around their 10% and 90% points. Its count includes its share of the bonds, so a formally empty shell has one too.", "Energies are from the valence-band top, and states are counted down to −17 eV. A shell may have gaps between its marks, so its centre is a mean and needn't be a level. Weight in a distant band can pull a mark far out, and the centre too.", "The shares of the highest filled and the lowest empty state are means over any states that are degenerate with them. Those within 0.3 eV can differ, since a flatter band nearby can outweigh that state.", "These states are calculated without spin–orbit coupling, which would split Hg 5d and Sn 5p.", "The remaining notes are on the crystal's structure and ground state.", "The gap of a halide in r²SCAN+rVV10 is typically 25 to 35% too narrow, by our tests."], "caution": "Some of these results are doubtful; see the notes after them.", "structure": {"cell": {"a": 4.148, "c": 26.133}, "sites": [["Hg", "3a", 0, 0, 0], ["Sn", "3b", 0, 0, 0.5], ["Cl", "6c", 0, 0, 0.2257]], "relaxed_in": "r²SCAN+rVV10", "starting_structure": "a calculated one from the Alexandria database"}, "values": {"filled_shells": {"Hg 5d": {"electrons_per_atom": 10.0, "centre_eV": -4.28, "lower_mark_eV": -4.4, "upper_mark_eV": -4.1}, "Sn 5s": {"electrons_per_atom": 2.0, "centre_eV": -5.33, "lower_mark_eV": -7.9, "upper_mark_eV": -1.0}, "Sn 5p": {"electrons_per_atom": 1.3, "centre_eV": null, "lower_mark_eV": null, "upper_mark_eV": -3.5}, "Cl 3p": {"electrons_per_atom": 5.4, "centre_eV": -3.56, "lower_mark_eV": -5.4, "upper_mark_eV": -1.7}}, "shares_within_0.3_eV_of_the_valence_band_top_percent": {"Cl 3p": 10, "Sn 5s": 4, "Sn 5p": 1, "the rest": 85}, "shares_within_0.3_eV_of_the_conduction_band_bottom_percent": {"Sn 5p": 84, "Cl 3p": 2, "the rest": 14}, "shares_of_the_highest_filled_state_percent": {"Cl 3p": 19, "Sn 5s": 8, "the rest": 73}, "shares_of_the_lowest_empty_state_percent": {"Sn 5p": 86, "the rest": 14}}, "ground_state": {"method": "r²SCAN+rVV10", "program": "our DFT code", "energy_above_hull_meV_per_atom": 173, "magnetic_order": "none"}, "notes_on_the_results": {"notes": ["Part of Sn 5p lies far down, among the s bands, which pull its lower mark down to −15.8 eV, and can pull its centre too, which comes out at −5.84 eV, so neither is given as a value.", "The rest of the states lies in shells that aren't named, such as most elements' outer s, or in no orbital, as between the atoms. At the valence-band top it is so large that the named shells are a poor description. Most metals' empty p shells aren't projected on, so their neighbours' counts and shares take in part of that weight."]}, "run_times": {"this_property": ["Our DFT code, r²SCAN+rVV10 single point with density of states (4 atoms, 7×7×7 k-mesh, 16×16×16 k-mesh for the density of states): 8 s on 16 vCPUs (Intel Xeon)."]}}